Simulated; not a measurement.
{"formula": "TlCrO4F", "space_group": "C2/m", "property": "effective masses", "method": {"name": "r²SCAN without spin–orbit coupling or phonons, as the bare bands' conductivity masses, averaged over each edge's carriers at 300 K", "program": "The DFT code and BoltzTraP2 26.3.1", "known_error": "We have no test on bands as narrow as its holes', whose masses depend strongly on the functional, and whose real carriers often hop as small polarons, while in our tests the electrons' masses of 12 semiconductors were 8% off HSE06's."}, "notes": ["A carrier's mass is the harmonic mean over directions.", "The distance to the next band is the least at one k-point, among the states within 0.1 eV of the edge.", "Coordinates of k are in the reciprocal axes of the conventional cell.", "The remaining notes are on the crystal's structure and ground state.", "The gap in r²SCAN is typically 20 to 30% too narrow, by our tests."], "structure": {"cell": {"a": 8.56, "b": 7.032, "c": 8.793, "beta": 119.84}, "sites": [["Tl", "4i", 0.1705, 0, 0.2175], ["Cr", "4i", 0.3412, 0, 0.6788], ["O", "4i", 0.178, 0, 0.472], ["O", "4i", 0.4677, 0, 0.3188], ["O", "8j", 0.1759, 0.3121, 0.2202], ["F", "4i", 0.1248, 0, 0.9492]], "relaxed_in": "r²SCAN", "starting_structure": "a calculated one from the Alexandria database"}, "values": {"electron_mass_mₑ": 1.8, "electron_masses_by_direction_mₑ": {"at 13° from the normal to the ab plane": 1.1, "along b": 1.6, "at 13° from a": 7.4}, "electron_density_of_states_mass_mₑ": 3.2, "effective_density_of_conduction_states_at_300_K_per_cm3": 1.4e+20, "conduction_bottom_at": "near k = (0.33, 0, 0.27)", "distance_to_the_next_conduction_band_eV": 0.89, "hole_mass_mₑ": 5.4, "hole_masses_by_direction_mₑ": {"along b": 3.4, "along [10−1]": 6.6, "along [101]": 9.2}, "hole_density_of_states_mass_mₑ": 8.0, "effective_density_of_valence_states_at_300_K_per_cm3": 5.7e+20, "valence_top_at": "near k = (0, 0.44, 0)", "distance_to_the_next_valence_band_eV": 0.04}, "ground_state": {"method": "r²SCAN", "program": "dft", "energy_above_hull_meV_per_atom": 39, "magnetic_order": "none"}, "run_times": {"this_property": ["r²SCAN single point with band energies, 5 runs (14 atoms, 48 k-points): from 12 s (bands at 72 k-points) to 16 s (bands at 262 k-points) on 16 vCPUs (Intel Xeon), summing to 73 s.", "r²SCAN single point with band energies (14 atoms, 48 k-points, bands at 2 k-points): 24 s on 4 vCPUs (Intel Xeon).", "BoltzTraP2, band interpolation and Boltzmann transport (14 atoms, 6 bands, 590 irreducible k-points): 8 s on 4 vCPUs (Intel Xeon).", "Together these used 22 vCPU-minutes."]}}